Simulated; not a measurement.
{"formula": "Nb3Ir", "space_group": "Pm-3n", "property": "relaxed structure and ground state", "method": {"name": "RPBE", "program": "dft", "in_general": "The crystal is relaxed with density functional theory in a plane-wave PAW code, using RPBE, a GGA functional, with spin. DFT starts from a learned potential's guess (PET-MAD or PET-OMat) where that lies near the starting structure, and from the starting structure too where the guess goes far. A few collinear magnetic orders are tried wherever a moment survives, and the relaxation keeps the starting symmetry unless such an order lowers it. All this is at 0 K, for perfectly ordered crystals, without zero-point energy, spin–orbit coupling, a Hubbard U or long-range dispersion forces."}, "values": {"volume_Å3_per_atom": 17.47, "density_g_per_cm3": 11.19, "formation_energy_eV_per_atom": -0.436, "band_gap_eV": 0.0, "magnetic_order": "none"}, "structure": {"cell": {"a": 5.189}, "sites": [["Nb", "6c", 0.25, 0, 0.5], ["Ir", "2a", 0, 0, 0]], "relaxed_in": "RPBE", "starting_structure": "a measured one from the Crystallography Open Database", "before_relaxation": {"space_group": "Pm-3n", "cell": {"a": 5.131}, "sites": [["Nb", "6c", 0.25, 0, 0.5], ["Ir", "2a", 0, 0, 0]]}}, "measured": ["Measured at an unlisted temperature: a = 5.131 Å (Geller et al., Journal of the American Chemical Society 77, 1502, 1955; COD 4124664). The relaxed volume is 3.4% larger."], "notes_on_the_results": {"notes": ["Relaxed Nb₃Ir: space group Pm-3n, 8 atoms in the primitive cell, 17.47 Å³ per atom, 11.19 g/cm³", "Neighbours: Nb has 10 Nb (2 at 2.59 and 8 at 3.18 Å) and 4 Ir at 2.90 Å. Ir has 12 Nb at 2.90 Å [icosahedron].", "Formation energy: −0.436 eV per atom, from bcc Nb (space group Im-3m) and fcc Ir (space group Fm-3m).", "Magnetism: no moments. No lower state came from starting with parallel or opposed spins.", "Band gap (RPBE): none, so it is a metal. The density of states at the Fermi level, averaged over about 0.1 eV, is 0.64 per eV per atom."]}, "run_times": {"this_calculation": ["RPBE single point, 10 runs: from 5 s (8 atoms, 256 k-points, light settings) to 25 s (16 atoms, 128 k-points, spin-polarised, light settings) on 4 vCPUs (Intel Xeon), summing to 1.7 min.", "RPBE relaxation (8 atoms, 7×7×7 k-mesh, 5 steps): 9 s on 4 vCPUs (Intel Xeon).", "RPBE single point with band energies (8 atoms, 500 k-points, bands at 78 k-points): 8 s on 4 vCPUs (Intel Xeon).", "Together these used 7.9 vCPU-minutes."]}}